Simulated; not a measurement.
{"material": "amorphous SiO₂/largely crystalline HfO₂ with an oxide layer of 75% Lu and 25% Ca", "family": "dipole layers between amorphous silica and largely crystalline hafnia", "design": {"dopant": "Ca", "codopant": "Lu", "share": 75}, "added_cations_1e14_per_cm2": {"Ca": 1.81, "Lu": 5.44}, "method": "Learned potentials made this structure. NEP89 quenched the two films, and PET-MAD relaxed them, and then, with every mass set to 25 u, melted the middle of the stack at 5000 K, held it at 3200 K for 4.5 ps, cooled it to 1400 K in 9 ps and then to 100 K, and relaxed it. r²SCAN at 500 eV (PAW, Γ point, dipole correction) then relaxed it for up to 12 steps, towards 0.12 eV/Å. Atoms tagged 0 stayed where the potentials put them, and those tagged 2 moved as one body. The undoped stacks' and crystalline oxides' values were calculated beforehand in the DFT code, with the same PAW files. A threshold shift is the vacuum step of a blank, which is the same stack with a layer of HfO₂, less this stack's.", "check_against_measurements": "This method missed its check: for six elements, differences between mean shifts were 0.32 V off, where 0.25 was allowed and predicting no change gives 0.44. That supports a large change's direction, and not its size. The other quantities are unchecked. No measured shift was compared for Ca. No measured shift was compared for Lu.", "limits": "There is no silicon channel, gate metal or fixed charge, and the layer was put at the interface by hand. The potentials have no explicit long-range electrostatics. PET-MAD's energies favour large dipoles more than r²SCAN's do, so it probably exaggerates differences between layers. The slab's free faces can set its gap. The melt's height is fixed by an assumed volume for each oxide, which the added thickness mostly repeats.", "note": "This is one small glass. Its step scatters from glass to glass by 0.6 to 1.2 V, depending on the layer, so only the mean of many is a prediction. A state's shares are as the DFT code divides it among the atoms, and another division would give other shares.", "zero_of_the_shifts": "The blank only adds HfO₂ to HfO₂, which should shift nothing, yet its vacuum step lies 0.26 ± 0.05 V from that of the stack with no layer, for an unknown cause. So the zero of these shifts is unsure by about that much, and those from the blank were mostly more negative than the measured ones.", "threshold_shift_of_all_cells_V": {"mean": -0.442, "standard_error": 0.078, "cells": 128, "mean_from_the_stack_with_no_layer": -0.178}, "r2SCAN": {"vacuum_step_hafnia_less_silica_eV": -2.158, "slab_gap_eV": 3.696, "highest_filled_state_shares": {"O": 0.88, "Si": 0.03, "Hf": 0.0, "Ca": 0.0, "Lu": 0.08}, "lowest_empty_state_shares": {"O": 0.4, "Si": 0.0, "Hf": 0.57, "Ca": 0.0, "Lu": 0.03}, "threshold_shift_V": 0.744, "largest_force_left_eV_per_angstrom": 0.094, "dopants": {"Ca": {"effective_coordination_number": 4.14, "oxygen_bond_angstrom": 2.329, "share_of_its_oxygens_on_Si": 0.78, "share_of_its_oxygens_on_Hf": 0.33}, "Lu": {"effective_coordination_number": 5.27, "oxygen_bond_angstrom": 2.204, "share_of_its_oxygens_on_Si": 0.29, "share_of_its_oxygens_on_Hf": 0.71}}, "Si_O_Si_bridges": 42, "oxygens_on_one_Si": 12, "O_O_bonds": 0}, "structure_from_the_learned_potentials": {"cell_angstrom": [10.5, 10.5, 29.0], "elements": "O O O O O Si Si O Si Si Si O Si Si O O O Si O Si Si O O Si Si Si O O O O O Si O O O O O O O O Si O O O Si O O O O O O O O Si O O O Si Si O Si Si Si O Si O Si O O O O O Hf O O O Hf O Hf O O O O O O O Hf O O O Hf Hf O O O O Hf O O O O O O Hf Hf O Hf O Hf O O Hf O O Hf Hf O O Hf O Hf O Hf O Hf O Hf O O Hf O Hf O O Hf O O O O O O O Hf Hf O O Ca Lu O Lu O O O Lu O Lu Lu O Lu O O O Ca", "tags": "1010110000001111001011010011000100110011101000010101110010110100101101102112222212121122122122212121111111122221112221122112111222121212212112111111111111111111111", "positions_angstrom": [[10.001, 7.395, 11.038], [6.463, 9.793, 5.419], [8.439, 5.702, 12.695], [7.145, 3.904, 5.799], [6.705, 3.435, 12.702], [9.359, 0.76, 9.203], [5.062, 9.721, 6.257], [4.737, 3.018, 6.343], [2.286, 0.317, 6.336], [1.471, 7.931, 7.605], [6.609, 5.971, 8.692], [3.157, 4.156, 8.073], [3.35, 6.159, 11.349], [9.639, 5.912, 11.64], [1.214, 8.124, 9.184], [5.159, 5.603, 14.773], [5.326, 6.929, 8.317], [5.747, 4.28, 6.534], [1.471, 9.213, 11.494], [3.699, 2.698, 7.532], [0.358, 8.662, 10.434], [4.916, 1.978, 11.402], [3.79, 0.089, 5.7], [1.978, 0.937, 14.314], [8.681, 3.822, 6.367], [6.807, 9.943, 8.686], [9.929, 9.946, 9.997], [4.248, 7.313, 10.65], [4.597, 8.189, 6.147], [6.177, 4.528, 8.085], [0.676, 4.201, 8.711], [3.82, 1.914, 10.218], [8.748, 3.639, 7.987], [8.982, 10.395, 5.479], [2.512, 6.845, 12.566], [6.78, 5.9, 10.268], [1.889, 9.407, 7.048], [8.011, 6.479, 7.971], [9.749, 2.188, 9.914], [7.721, 0.681, 9.207], [2.174, 4.272, 9.351], [4.516, 2.015, 8.751], [2.978, 0.519, 10.246], [9.978, 0.842, 7.696], [9.97, 1.032, 6.08], [5.452, 10.163, 7.796], [8.366, 7.775, 5.656], [2.644, 3.054, 10.339], [2.732, 6.909, 7.353], [0.384, 5.386, 12.603], [0.962, 0.732, 5.472], [2.069, 5.09, 14.616], [2.498, 0.752, 12.794], [1.449, 6.17, 13.572], [9.45, 2.54, 5.72], [2.49, 1.681, 7.21], [6.166, 7.922, 12.358], [7.912, 9.303, 5.998], [5.245, 8.484, 11.141], [6.215, 9.159, 10.008], [9.066, 6.73, 6.711], [6.048, 1.948, 12.612], [4.341, 6.862, 7.008], [4.889, 5.607, 6.103], [2.76, 10.185, 11.612], [9.337, 5.275, 6.029], [9.736, 3.708, 9.28], [4.254, 5.007, 12.001], [0.046, 7.358, 7.041], [2.328, 5.625, 10.204], [9.431, 4.742, 10.497], [7.828, 9.237, 7.631], [9.583, 9.508, 22.041], [0.424, 8.001, 17.132], [3.107, 7.418, 17.131], [0.196, 0.759, 21.762], [6.914, 7.758, 23.132], [5.763, 2.508, 23.572], [4.323, 2.507, 22.052], [2.955, 9.5, 23.514], [8.855, 8.489, 13.625], [0.511, 6.009, 23.578], [8.764, 1.384, 17.766], [5.763, 6.012, 23.572], [0.428, 1.233, 14.34], [1.566, 2.891, 19.252], [6.915, 4.259, 23.138], [2.954, 6.003, 23.526], [1.86, 8.801, 19.122], [0.196, 4.257, 21.765], [9.58, 2.509, 22.044], [10.367, 7.95, 19.145], [2.918, 0.757, 21.567], [5.443, 4.257, 21.756], [2.954, 2.499, 23.531], [8.502, 7.801, 18.306], [9.582, 6.009, 22.04], [1.401, 5.299, 18.592], [0.511, 2.506, 23.581], [5.229, 1.719, 14.031], [4.017, 6.001, 19.844], [8.702, 9.536, 16.082], [5.409, 1.757, 17.056], [3.152, 4.21, 19.195], [9.443, 7.781, 15.288], [5.501, 7.645, 17.887], [2.047, 9.352, 16.989], [5.444, 7.755, 21.746], [4.326, 6.005, 22.051], [2.921, 7.745, 21.566], [8.202, 2.512, 23.51], [3.78, 7.881, 19.146], [4.423, 9.598, 19.941], [3.77, 10.362, 17.534], [1.663, 7.754, 23.151], [1.661, 4.254, 23.157], [8.171, 4.258, 21.553], [9.747, 5.848, 16.2], [5.009, 5.986, 16.622], [8.171, 0.763, 21.552], [6.912, 0.759, 23.135], [9.795, 6.094, 19.86], [6.975, 8.853, 17.077], [8.202, 9.509, 23.502], [10.421, 4.139, 19.434], [9.75, 2.226, 20.002], [5.061, 0.88, 18.95], [2.918, 4.246, 21.573], [0.512, 9.506, 23.579], [4.328, 9.505, 22.044], [3.661, 4.658, 17.292], [1.663, 0.755, 23.153], [4.122, 2.478, 19.792], [0.199, 7.759, 21.757], [8.301, 5.931, 17.539], [5.763, 9.508, 23.565], [8.203, 6.012, 23.504], [9.0, 4.106, 18.104], [8.173, 7.756, 21.55], [6.745, 10.072, 18.671], [5.919, 9.704, 15.489], [5.441, 0.759, 21.75], [8.174, 0.778, 19.473], [4.5, 0.732, 15.644], [7.496, 7.15, 15.993], [4.228, 9.532, 11.895], [8.845, 3.434, 13.478], [1.101, 0.833, 19.611], [7.12, 0.75, 12.534], [6.341, 5.619, 12.267], [9.79, 9.753, 19.874], [8.372, 2.494, 15.395], [6.712, 2.068, 19.32], [7.056, 9.434, 13.553], [2.904, 2.019, 15.105], [7.31, 2.85, 17.194], [1.498, 5.978, 16.523], [0.844, 7.294, 14.59], [9.689, 0.924, 16.002], [6.568, 4.924, 17.338], [2.557, 10.076, 15.135], [0.869, 0.363, 17.493], [3.912, 3.869, 14.006]]}, "structure_after_r2SCAN": {"cell_angstrom": [10.5, 10.5, 29.0], "elements": "O O O O O Si Si O Si Si Si O Si Si O O O Si O Si Si O O Si Si Si O O O O O Si O O O O O O O O Si O O O Si O O O O O O O O Si O O O Si Si O Si Si Si O Si O Si O O O O O Hf O O O Hf O Hf O O O O O O O Hf O O O Hf Hf O O O O Hf O O O O O O Hf Hf O Hf O Hf O O Hf O O Hf Hf O O Hf O Hf O Hf O Hf O Hf O O Hf O Hf O O Hf O O O O O O O Hf Hf O O Ca Lu O Lu O O O Lu O Lu Lu O Lu O O O Ca", "tags": "1010110000001111001011010011000100110011101000010101110010110100101101102112222212121122122122212121111111122221112221122112111222121212212112111111111111111111111", "positions_angstrom": [[9.968, 7.404, 10.95], [6.463, 9.793, 5.419], [8.481, 5.718, 12.674], [7.145, 3.904, 5.799], [6.691, 3.544, 12.492], [9.34, 0.771, 9.187], [5.062, 9.721, 6.257], [4.737, 3.018, 6.343], [2.286, 0.317, 6.336], [1.471, 7.931, 7.605], [6.609, 5.971, 8.692], [3.157, 4.156, 8.073], [3.356, 6.254, 11.233], [9.629, 5.934, 11.57], [1.228, 8.153, 9.181], [5.222, 5.674, 14.549], [5.326, 6.929, 8.317], [5.747, 4.28, 6.534], [1.406, 9.263, 11.483], [3.699, 2.698, 7.532], [0.33, 8.683, 10.398], [4.883, 1.966, 11.337], [3.79, 0.089, 5.7], [1.836, 1.172, 14.046], [8.681, 3.822, 6.367], [6.807, 9.943, 8.686], [9.889, 9.95, 9.968], [4.201, 7.45, 10.554], [4.597, 8.189, 6.147], [6.177, 4.528, 8.085], [0.676, 4.201, 8.711], [3.773, 1.906, 10.176], [8.748, 3.639, 7.987], [8.982, 10.395, 5.479], [2.516, 6.941, 12.452], [6.789, 5.967, 10.265], [1.889, 9.407, 7.048], [8.011, 6.479, 7.971], [9.74, 2.187, 9.928], [7.707, 0.707, 9.178], [2.173, 4.28, 9.338], [4.516, 2.015, 8.751], [2.949, 0.499, 10.116], [9.978, 0.842, 7.696], [9.97, 1.032, 6.08], [5.452, 10.163, 7.796], [8.366, 7.775, 5.656], [2.612, 3.06, 10.336], [2.732, 6.909, 7.353], [0.431, 5.412, 12.448], [0.962, 0.732, 5.472], [2.073, 5.249, 14.503], [2.401, 0.942, 12.56], [1.426, 6.262, 13.414], [9.45, 2.54, 5.72], [2.49, 1.681, 7.21], [6.089, 8.025, 12.361], [7.912, 9.303, 5.998], [5.188, 8.582, 11.131], [6.211, 9.23, 10.036], [9.066, 6.73, 6.711], [6.041, 2.071, 12.487], [4.341, 6.862, 7.008], [4.889, 5.607, 6.103], [2.692, 10.24, 11.515], [9.337, 5.275, 6.029], [9.738, 3.697, 9.265], [4.282, 5.118, 11.867], [0.046, 7.358, 7.041], [2.33, 5.667, 10.126], [9.39, 4.714, 10.485], [7.828, 9.237, 7.631], [9.437, 9.764, 21.725], [0.275, 8.298, 16.833], [2.97, 7.699, 16.878], [0.05, 1.014, 21.446], [6.769, 8.014, 22.816], [5.617, 2.764, 23.256], [4.178, 2.762, 21.736], [2.809, 9.756, 23.198], [8.809, 8.493, 13.352], [0.365, 6.265, 23.262], [8.626, 1.571, 17.432], [5.618, 6.268, 23.256], [0.296, 1.558, 14.023], [1.448, 3.14, 18.892], [6.77, 4.515, 22.822], [2.808, 6.259, 23.21], [1.714, 9.07, 18.85], [0.051, 4.513, 21.449], [9.435, 2.765, 21.728], [10.242, 8.224, 18.85], [2.772, 1.013, 21.251], [5.298, 4.512, 21.44], [2.809, 2.755, 23.214], [8.399, 8.14, 18.018], [9.436, 6.265, 21.724], [1.308, 5.602, 18.422], [0.366, 2.762, 23.265], [5.208, 1.912, 13.897], [3.911, 6.255, 19.566], [8.459, 9.738, 15.614], [5.289, 1.98, 16.786], [3.041, 4.474, 18.914], [9.33, 7.888, 15.069], [5.38, 7.872, 17.635], [1.902, 9.6, 16.712], [5.299, 8.011, 21.43], [4.18, 6.26, 21.735], [2.775, 8.0, 21.25], [8.056, 2.768, 23.194], [3.647, 8.127, 18.857], [4.293, 9.845, 19.643], [3.604, 10.622, 17.282], [1.518, 8.01, 22.835], [1.516, 4.509, 22.841], [8.025, 4.514, 21.237], [9.668, 6.068, 16.147], [4.978, 6.19, 16.358], [8.025, 1.018, 21.236], [6.766, 1.015, 22.819], [9.552, 6.327, 19.474], [6.838, 9.065, 16.835], [8.057, 9.765, 23.186], [10.307, 4.362, 19.137], [9.637, 2.462, 19.689], [4.944, 1.135, 18.669], [2.773, 4.502, 21.257], [0.367, 9.762, 23.263], [4.182, 9.761, 21.728], [3.561, 4.934, 17.035], [1.518, 1.01, 22.837], [3.992, 2.731, 19.508], [0.053, 8.015, 21.441], [8.198, 6.152, 17.452], [5.618, 9.764, 23.249], [8.057, 6.268, 23.188], [8.88, 4.268, 17.836], [8.028, 8.012, 21.234], [6.61, 10.313, 18.401], [5.725, 9.866, 15.283], [5.296, 1.014, 21.434], [8.05, 1.031, 19.159], [4.37, 0.914, 15.412], [7.376, 7.304, 15.826], [4.154, 9.619, 11.89], [8.88, 3.282, 13.032], [1.0, 1.083, 19.295], [7.174, 0.919, 12.468], [6.36, 5.739, 12.294], [9.666, 10.014, 19.574], [8.277, 2.662, 15.072], [6.596, 2.318, 19.028], [7.077, 9.576, 13.471], [2.793, 2.208, 14.849], [7.21, 3.083, 16.848], [1.429, 6.211, 16.325], [0.735, 7.372, 14.388], [9.549, 1.092, 15.676], [6.463, 5.143, 17.187], [2.32, 10.283, 14.859], [0.719, 0.615, 17.205], [3.862, 3.999, 13.808]]}, "run_times": ["melt and quench of 2 cells with the learned potential PET-MAD, 64 runs (163 atoms): 2,431 to 6,362 s each on 4 vCPUs (AMD EPYC, Intel Xeon).", "r²SCAN relaxation, 128 runs (163 atoms): 152 to 1,458 s each on 16 vCPUs (AMD EPYC, Intel Xeon).", "HSE06 single point, 4 runs (163 atoms): 861 to 1,273 s each on 16 vCPUs (AMD EPYC, Intel Xeon)."]}